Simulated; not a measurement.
{"formula": "La5AgIn4", "space_group": "P4/mmm", "property": "plasma frequency and Fermi velocity", "method": {"name": "r²SCAN", "program": "The DFT code and BoltzTraP2 26.3.1", "known_error": "In our tests on 28 metals, its plasma frequencies missed the measured ones by 13% in the median and were mostly too high, most of all in the magnets Fe and FeSn, at 1.7 and 2.6 times the measured."}, "notes": ["BoltzTraP2 interpolated the bands from 1143 irreducible k-points. The sums over the Fermi surface are at 300 K, without spin–orbit coupling. The plasma frequency is Drude's, unscreened. All electrons are taken to have one mean free path λ, which isn't calculated. Correlations that make electrons heavier are left out.", "These are the figures of the magnetic order that is given, and can change much with that order."], "caution": "The crystal's structure or ground state is in some doubt; see the notes after the results.", "values": {"plasma_frequency_eV": 3.11, "rms_fermi_velocity_1e5_m_per_s": 4.44, "resistivity_times_mean_free_path_1e-16_ohm_m2": 25.8, "lowest_plasma_frequency_eV": 2.84, "highest_plasma_frequency_eV": 3.24, "resistivity_times_mean_free_path_along_best_axis_1e-16_ohm_m2": 23.5, "resistivity_times_mean_free_path_along_worst_axis_1e-16_ohm_m2": 32.3, "spin_polarisation_of_current_percent": -6}, "structure": {"cell": {"a": 3.754, "c": 21.474}, "sites": [["La", "1a", 0, 0, 0], ["La", "2g", 0, 0, 0.2044], ["La", "2g", 0, 0, 0.4074], ["Ag", "1d", 0.5, 0.5, 0.5], ["In", "2h", 0.5, 0.5, 0.1027], ["In", "2h", 0.5, 0.5, 0.3085]], "relaxed_in": "r²SCAN", "starting_structure": "a calculated one from the Alexandria database"}, "ground_state": {"method": "r²SCAN", "program": "dft", "energy_above_hull_meV_per_atom": 20, "magnetic_order": "ferrimagnetic", "kind_of_order_is_decided_in_this_method": false}, "notes_on_the_results": {"notes": ["The plasma frequency is 3.24 eV in the ab plane and 2.84 along c, with a root mean square of 3.11.", "The resistivity times λ is 23.5 × 10⁻¹⁶ Ω m² in the ab plane and 32.3 along c, with a harmonic mean of 25.8.", "The mean plasma frequency is 2.13 eV for the majority spin and 2.27 eV for the minority spin, which add in squares. In these sums the two spins have 0.28 and 0.28 states per eV and atom, with root-mean-square velocities of 4.31 and 4.57 × 10⁵ m/s. With one relaxation time, the current's spin polarisation is 6%, in favour of the minority spin.", "The remaining notes are on the crystal's structure and ground state.", "The magnetic order is undecided, since the lowest states are too close to rank with confidence. DFT often gives a metal weak moments that the real one lacks, so this one's may not be real."]}, "run_times": {"this_property": ["r²SCAN single point with band energies, 10 runs (10 atoms, 507 k-points, spin-polarised): from 31 s (bands at 44 k-points) to 74 s (bands at 320 k-points) on 16 vCPUs (AMD EPYC), summing to 9.7 min.", "BoltzTraP2, band interpolation and Boltzmann transport, 5 runs (10 atoms, 20 bands): from 7 s (44 irreducible k-points) to 17 s (1,143 irreducible k-points) on 4 vCPUs, summing to 51 s.", "Together these used 2.6 vCPU-hours."]}}